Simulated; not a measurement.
{"formula": "KCrO3F", "space_group": "P1", "property": "relaxed structure and formation energy", "method": {"name": "r²SCAN", "program": "dft", "known_error": "On oxides and halides in our tests, it missed measured formation enthalpies by 0.07 eV per atom and volumes by 1% on average. Its competing phases and elements may have used any of our builds. Put on one zero, their energies agreed within 0.13 meV per atom in nine of ten, but about one magnetic run in fifty ended in another state."}, "notes": ["A learned potential took the relaxation's first steps, and DFT finished it. No distortion of lower symmetry was looked for, except any that an order of spins or orbitals brings, so the crystal may be unstable against one.", "The hull is built from a list of measured and predicted phases of these elements, in the same method. Most of those were relaxed by a learned potential and then loosely by DFT, which in a few left the potential's cell as it was.", "In our tests the cohesive energies of 22 transition metals missed by 0.4 eV per atom on average, and a compound carries its elements' errors in proportion.", "A label such as K1 counts that element's sites, in the structure's order.", "The formation energy is relative to bcc K, antiferromagnetic bcc Cr, O₂ molecules and F₂ molecules.", "Our list of phases has no other structure of this formula, so none was compared.", "The relaxed crystal is itself among the listed phases, one from the Materials Project.", "In a chromate or an alkali metal's vanadate, the gap in r²SCAN can be too wide, as four were by 15 to 23% in our tests."], "values": {"formation_energy_eV_per_atom": -2.19, "energy_above_hull_meV_per_atom": 0, "cohesive_energy_eV_per_atom": 4.48, "band_gap_eV": 3.03, "gap_is_direct": false, "least_direct_gap_eV": 3.04, "density_g_per_cm3": 2.73, "volume_Å3_per_atom": 16.04, "magnetic_order": "none", "dimensions_of_bonding": 3, "is_polar": true, "nearest_neighbours_Å": {"Cr–O": 1.6, "Cr–F": 1.77, "K–F": 2.75, "K–O": 2.77}, "neighbours": {"K1": "2 F at 2.75 and 2.78 Å and 6 O at 2.77 to 2.88 Å [KF₂O₆ triangular dodecahedron]", "K2": "6 O at 2.77 to 2.88 Å and 2 F at 2.77 and 2.80 Å [KO₆F₂ triangular dodecahedron]", "Cr1 and Cr2": "3 O at 1.60 Å and 1 F at 1.77 Å [CrO₃F tetrahedron]", "O1, O2, O3, O4, O5 and O6": "1 Cr at 1.60 Å and 2 K at 2.77 to 2.88 Å", "F1 and F2": "1 Cr at 1.77 Å and 2 K at 2.75 to 2.80 Å"}, "shortest_distances_of_other_pairs_Å": {"K–Cr": 3.81}, "lowest_mixture_of_other_formulas": [{"formula": "K2Cr2O7", "space_group": "C2/c", "share_of_atoms": 0.458, "formation_energy_eV_per_atom": -2.031, "structure_is_from": "the Materials Project"}, {"formula": "K2CrF5", "space_group": "Pnma", "share_of_atoms": 0.267, "formation_energy_eV_per_atom": -3.162, "structure_is_by_analogy": true}, {"formula": "KCr3O8", "space_group": "C2/m", "share_of_atoms": 0.2, "formation_energy_eV_per_atom": -2.062, "structure_is_from": "the Materials Project"}, {"formula": "O2", "space_group": "C2/m", "share_of_atoms": 0.075, "formation_energy_eV_per_atom": -0.028, "structure_is_from": "the Materials Project"}], "energy_above_that_mixture_meV_per_atom": -2}, "measured": ["Measured on KCrO3F (tetragonal, I41/a): density 2.66 g/cm³ (single crystal)."], "structure": {"cell": {"a": 5.482, "b": 5.484, "c": 7.444, "alpha": 110.99, "beta": 111.3, "gamma": 90.01}, "sites": [["K", "1a", 0, 0, 0], ["K", "1a", 0.2511, 0.7514, 0.5], ["Cr", "1a", 0.4812, 0.4946, 0.9942], ["Cr", "1a", 0.7445, 0.2367, 0.4946], ["O", "1a", 0.3343, 0.4726, 0.1395], ["O", "1a", 0.3163, 0.6427, 0.8492], ["O", "1a", 0.4514, 0.0787, 0.3529], ["O", "1a", 0.5169, 0.2077, 0.8562], ["O", "1a", 0.8905, 0.2762, 0.3537], ["O", "1a", 0.9099, 0.0812, 0.633], ["F", "1a", 0.7171, 0.5531, 0.657], ["F", "1a", 0.7998, 0.682, 0.1487]], "relaxed_in": "r²SCAN", "before_relaxation": {"source": "a calculated one from the Materials Project", "space_group": "P1", "cell": {"a": 5.633, "b": 5.635, "c": 7.707, "alpha": 110.38, "beta": 110.94, "gamma": 90.02}, "sites": [["K", "1a", 0, 0, 0], ["K", "1a", 0.2472, 0.7518, 0.4998], ["Cr", "1a", 0.487, 0.4955, 0.9957], ["Cr", "1a", 0.7462, 0.2405, 0.4957], ["O", "1a", 0.3345, 0.4793, 0.136], ["O", "1a", 0.3354, 0.6494, 0.8552], ["O", "1a", 0.4557, 0.0912, 0.3591], ["O", "1a", 0.507, 0.2086, 0.8585], ["O", "1a", 0.896, 0.2591, 0.3543], ["O", "1a", 0.9, 0.0866, 0.6353], ["F", "1a", 0.7266, 0.5603, 0.6457], ["F", "1a", 0.8079, 0.6632, 0.1453]]}}, "notes_on_the_results": {"notes": ["No moments survive from a start with parallel spins.", "The band gap is indirect, from a point near k = (0.17, −0.03, 0.22) to Γ. The least direct gap lies at Γ. Here k is in the reciprocal axes of the conventional cell."]}, "run_times": {"relaxation_and_ground_state": ["The learned potential PET-OMat, first guess at the structure, which DFT may not use (12 atoms): 11 s on 4 vCPUs (AMD EPYC).", "r²SCAN single point (12 atoms, 48 k-points, spin-polarised): 3 s on one H100 GPU.", "r²SCAN single point (12 atoms, 245 k-points): 60 s on 4 vCPUs (Intel Xeon Platinum 8488C).", "r²SCAN relaxation (12 atoms, 48 k-points, 6 steps): 4 s on one H100 GPU.", "r²SCAN single point with band energies (12 atoms, 54 k-points, bands at 203 k-points): 4 s on one H100 GPU.", "r²SCAN single point with band energies (12 atoms, 54 k-points, bands at 22 k-points): 10 s on 4 vCPUs (AMD EPYC 9R45).", "Together these used 5.4 vCPU-minutes and 11 s of an H100."]}}